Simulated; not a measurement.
{"formula": "MgZrGa2", "space_group": "P4/mmm", "property": "plasma frequency and Fermi velocity", "method": {"name": "r²SCAN", "program": "The DFT code and BoltzTraP2 26.3.1", "known_error": "In our tests on 28 metals, its plasma frequencies missed the measured ones by 13% in the median and were mostly too high, most of all in the magnets Fe and FeSn, at 1.7 and 2.6 times the measured."}, "notes": ["BoltzTraP2 interpolated the bands from 270 irreducible k-points. The sums over the Fermi surface are at 300 K, without spin–orbit coupling. The plasma frequency is Drude's, unscreened. All electrons are taken to have one mean free path λ, which isn't calculated. Correlations that make electrons heavier are left out."], "values": {"plasma_frequency_eV": 5.51, "rms_fermi_velocity_1e5_m_per_s": 8.85, "resistivity_times_mean_free_path_1e-16_ohm_m2": 15.2, "lowest_plasma_frequency_eV": 5.31, "highest_plasma_frequency_eV": 5.89, "resistivity_times_mean_free_path_along_best_axis_1e-16_ohm_m2": 14.2, "resistivity_times_mean_free_path_along_worst_axis_1e-16_ohm_m2": 15.7}, "structure": {"cell": {"a": 4.222, "c": 4.002}, "sites": [["Mg", "1a", 0, 0, 0], ["Zr", "1c", 0.5, 0.5, 0], ["Ga", "2e", 0, 0.5, 0.5]], "relaxed_in": "r²SCAN", "starting_structure": "a calculated one from the Open Quantum Materials Database"}, "ground_state": {"method": "r²SCAN", "program": "dft", "energy_above_hull_meV_per_atom": 8, "magnetic_order": "none"}, "notes_on_the_results": {"notes": ["The plasma frequency is 5.31 eV in the ab plane and 5.89 along c, with a root mean square of 5.51. On their own k-mesh, these sums have 0.26 states per eV and atom at the Fermi level.", "The resistivity times λ is 15.7 × 10⁻¹⁶ Ω m² in the ab plane and 14.2 along c, with a harmonic mean of 15.2."]}, "run_times": {"this_property": ["r²SCAN single point with band energies, 3 runs (4 atoms, 588 k-points): from 7 s (bands at 112 k-points) to 15 s (bands at 320 k-points) on 4 vCPUs (AMD EPYC), summing to 32 s.", "BoltzTraP2, band interpolation and Boltzmann transport, 2 runs (4 atoms, 3 bands): 8 s (112 irreducible k-points) and 9 s (270 irreducible k-points) on 4 vCPUs (AMD EPYC).", "Together these used 3.3 vCPU-minutes."]}}